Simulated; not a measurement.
{"property": "hyperfine couplings of a paramagnetic defect, as ESR and ENDOR would see them", "host": "Hf₀.₅Zr₀.₅O₂ in hafnia's polar orthorhombic form, with Hf and Zr in alternate (001) planes", "formula": "HfZrO4", "defect": "Ga on a site of Hf next to a vacancy of O", "symbol": "Ga_Hf–v_O", "charge": 0, "spin_S": "1/2", "lies_on": "site 2 of O's 4 kinds (2 Hf and 1 Zr at a mean 2.11 Å in the crystal)", "method": "Every coupling is calculated by DFT, and not measured, in the plane-wave PAW program VASP 6.6.1 (a patched build), with the tensors as in Szász, Hornos, Marsman and Gali (Phys. Rev. B 88, 075202). Each is under its method's name: the screened hybrid HSE06; DD-PBE0, an unscreened hybrid with a share of 1/ε∞ = 0.205 of exact exchange (with ε∞ from r²SCAN in our DFT code); the meta-GGA r²SCAN; or the GGA PBEsol. With less exact exchange a trapped carrier tends to spread further. The cell has 144 sites, on r²SCAN's lattice from our DFT code, with the Γ point alone, a cutoff of 405 eV and the PAW files Ga_d_GW, Hf_sv, O and Zr_sv_GW. The starting structure and the spin came from an earlier search over sites, shapes and spins, in r²SCAN and HSE06 in our DFT code. HSE06 relaxed it at that spin, aiming at forces under 0.05 eV/Å. Each method was then made self-consistent at that one structure and spin, from HSE06's orbitals. The contact term includes VASP's perturbative term for the core's polarisation at O, which VASP finds with a GGA's potential in every method. It leaves out the frozen core's polarisation at Ga, Hf and Zr. No quadrupole coupling is given for Hf, as the field gradient there depends too much on the PAW file or on spin–orbit coupling. The calculation is scalar-relativistic, with no spin–orbit coupling, and so has no g shift and no orbital term. It has no vibrations either. Nuclear spins, moments and abundances are from EasySpin's table, after Stone (IAEA INDC(NDS)-0658 and 0650).", "lab_check": "For nuclei other than transition-metal guests' own, the method passed its check against 73 measured couplings of 45 centres: HSE06's median error in a coupling's size was 7%, with 65 within 30%. DD-PBE0's was 7%, r²SCAN's 10% and PBEsol's 19%. HSE06's median error in 16 measured quadrupole couplings' sizes was 8%, and 58 of 71 centres had the point group of their source's model. Signs weren't checked, and many of the measured values were read from abstracts or from others' tables. Another 8 measured centres have no finished calculation.", "known_error": "In tests in HSE06 on a few centres, the largest coupling of the atom with the most spin changed by up to 7% in a cell twice as large (5 centres, in SiC, AlN, Si₃N₄ and HfO₂), by up to 3% with a higher cutoff and finer grids (9 centres), and by under 1% when relaxed further (10). In the first two of those tests, weaker couplings changed by up to 11% and 6%. All of those were at the Γ point. For five more centres in smaller cells of InGaZnO₄, In₂O₃ and ZnO, three of them at a mean-value point, the higher cutoff and finer grids changed none by over 4%. In narrower gaps the spin reaches further, and the errors are larger: for Se⁺ in Si, in PBEsol, 512 sites on a mesh changed the nearest Si's coupling by about 20%, and a weaker one by over a factor of two. Each PAW file was tested on a few small radicals or free ions, against all-electron X2C in PySCF in the same functional, with the coupling's operator by our own code. Each isotope below has VASP's error in a for the worst test with s-like spin, and for the worst with pure p or d spin, whose a comes from polarisation alone, where there was such a test. Those errors are percentages of the all-electron HSE06 value, and a positive one lies on the side away from zero. With p or d spin, much of r²SCAN's and PBEsol's difference from HSE06 in a is this error in the core's treatment, so b and the atoms' spins compare the functionals more fairly. The field gradients weren't tested in that way. Quadrupole couplings of B, Zn, Ga, Ge and In may be somewhat off. Searching 61 defects again, with three times the random moves, found a lower state at 7 of their 183 stable charges (4%).", "definitions": "Couplings are for H = S·A·I, with the state's whole spin S, and include the sign of the isotope's magnetic moment. The isotropic part a is the contact term. The axial part b is half of the dipolar principal value of largest size, so an axial tensor has a + 2b along its axis and a − b across it. At g = 2, 28.0 MHz splits a line by 1 mT. Vzz is the electric field gradient's principal value of largest size, and η is |Vxx − Vyy|/|Vzz|. In the methods other than HSE06, b and Vzz are from the principal values whose axes lie nearest to HSE06's. An atom's spin is the net spin, in electrons, of all the space that is nearer to it than to any other atom, so a vacancy's is shared among its neighbours. The parts by angular momentum are those within its PAW sphere, which misses much of a diffuse orbital and can take in some of a neighbour's. Places are in Å from the defect's middle. They and the axes are in the Cartesian frame of the primitive cell below. A small v is a vacancy.", "notes": ["In the search this charge was never the lowest, at any Fermi level in the gap, so it would be seen only out of equilibrium, as after light or irradiation.", "A small a of Zr is rough, and wasn't used in finding the point group. The couplings were calculated with VASP's fine grid doubled. "], "structure_in_HSE06": {"in_words": "One Ga lies on a 7-fold site of Hf, with 5 O at 1.99 to 2.27 Å. A 3-fold site of O is empty, 2.16 Å from the Ga.", "atoms_as_element_x_y_z_spin": ["Ga 0.52 -0.82 0.47 0.43", "O 0.91 0.15 2.17 0.04", "O 2.04 0.18 -0.46 0.09", "O 1.64 -2.19 1.52 0.00", "O -0.98 -1.85 1.45 0.05", "O 1.44 -2.26 -1.01 0.02", "O -1.21 2.92 -1.01 0.03", "Hf -2.40 1.87 0.34 0.05", "Zr 0.10 1.88 -2.42 0.07", "O -3.06 0.16 -0.48 0.03", "O -1.35 -2.01 -1.15 0.04", "O -1.72 0.84 2.02 0.03", "O -1.68 0.83 -3.01 0.01", "O 1.39 2.81 -1.04 0.01"]}, "spin_on_all_atoms_by_element": {"HSE06": {"Ga": 0.43, "Hf": 0.07, "O": 0.4, "Zr": 0.1}, "DD-PBE0": {"Ga": 0.42, "Hf": 0.07, "O": 0.41, "Zr": 0.1}, "r²SCAN": {"Ga": 0.42, "Hf": 0.07, "O": 0.41, "Zr": 0.1}, "PBEsol": {"Ga": 0.38, "Hf": 0.07, "O": 0.42, "Zr": 0.12}}, "isotopes": {"⁶⁹Ga": {"I": "3/2", "γ/2π_MHz/T": 10.248, "Q_barn": 0.171, "natural_abundance_percent": 60.108, "tests_on_radicals": {"with s-like spin": {"all_electron_a_in_HSE06_MHz": 1783, "VASP's_error_percent": {"HSE06": -1, "r²SCAN": -3, "PBEsol": 0}}, "with pure p spin": {"all_electron_a_in_HSE06_MHz": -310, "VASP's_error_percent": {"HSE06": 22, "r²SCAN": 31, "PBEsol": 5}}, "VASP's_error_in_b_in_HSE06_percent": -2}}, "¹⁷O": {"I": "5/2", "γ/2π_MHz/T": -5.774, "Q_barn": -0.0256, "natural_abundance_percent": 0.038, "tests_on_radicals": {"with s-like spin": {"all_electron_a_in_HSE06_MHz": -275, "VASP's_error_percent": {"HSE06": 3, "r²SCAN": 15, "PBEsol": 6}}, "with pure p spin": {"all_electron_a_in_HSE06_MHz": -58.8, "VASP's_error_percent": {"HSE06": 5, "r²SCAN": 69, "PBEsol": 19}}, "VASP's_error_in_b_in_HSE06_percent": 2}}, "⁹¹Zr": {"I": "5/2", "γ/2π_MHz/T": -3.975, "Q_barn": -0.176, "natural_abundance_percent": 11.22, "tests_on_radicals": {"with pure d spin": {"all_electron_a_in_HSE06_MHz": 241, "VASP's_error_percent": {"HSE06": 16, "r²SCAN": 58}}, "with s-like spin": {"all_electron_a_in_HSE06_MHz": -255, "VASP's_error_percent": {"HSE06": -12, "r²SCAN": -9, "PBEsol": -10}}, "VASP's_error_in_b_in_HSE06_percent": 0}}, "¹⁷⁷Hf": {"I": "7/2", "γ/2π_MHz/T": 1.728, "Q_barn": 3.37, "natural_abundance_percent": 18.6, "tests_on_radicals": {"with pure d spin": "none", "with s-like spin": {"all_electron_a_in_HSE06_MHz": 511, "VASP's_error_percent": {"HSE06": 10, "r²SCAN": 10, "PBEsol": 12}}, "VASP's_error_in_b_in_HSE06_percent": -7}}}, "about_the_shells": "No symmetry was imposed on the runs. The approximate point group has those of the crystal's operations that keep the nearby atoms within 0.07 Å (0.2 Å in a flexible network, if its bonds match), and the main spins and their couplings within 15%, in HSE06 or on a mesh if one was run. Spins and tensors are averaged over it, since the supercell and its k-point often have less symmetry than the defect. Where they split like nuclei by more than that, the group found is too low. A shell is the nuclei of one element that lie about as far from the defect's middle and whose principal values match within about 5% of the largest, by symmetry or by chance. Its values are their mean, and its place, neighbours and axis are those of one of them. Only the defect's own atoms, those with the most spin and the most strongly coupled are given, and none that lies nearly as close to the defect's image in the next cell. The values are for one frozen structure, whose spin can be gathered on fewer atoms than ESR finds. A real centre that hops or tunnels between like distortions shows their average, and one on another of the host's sites may differ.", "approximate_point_group": "C1", "shells": [{"nucleus": "⁶⁹Ga", "count": 1, "role": "the defect's own and the one with the most spin in HSE06", "place_Å": "0.52 -0.82 0.47", "neighbours": "5 O at 1.99 to 2.27 Å", "spin_on_each_atom": {"HSE06": 0.429, "DD-PBE0": 0.421, "r²SCAN": 0.425, "PBEsol": 0.382}, "spin_in_its_sphere_in_HSE06": {"s": 0.168, "p": 0.076, "d": 0.008}, "isotropic_a_MHz": {"HSE06": 3329, "DD-PBE0": 3317, "r²SCAN": 3387, "PBEsol": 3184}, "axial_b_MHz": {"HSE06": 48.1, "DD-PBE0": 47.1, "r²SCAN": 48.6, "PBEsol": 40.5}, "principal_values_in_HSE06_MHz": [3425, 3281, 3280], "axis_of_b_in_HSE06": "0.67 -0.46 0.58", "quadrupole_coupling_eQVzz/h_MHz": {"HSE06": 13.8, "DD-PBE0": 13.6, "r²SCAN": 14.0, "PBEsol": 12.7}, "η_in_HSE06": 0.75}, {"nucleus": "¹⁷O", "count": 1, "place_Å": "2.04 0.18 -0.46", "from_the_nearest_atom_with_the_most_spin_Å": 2.05, "neighbours": "1 Hf at 2.03 Å, 1 Ga at 2.05 Å and 1 Zr at 2.15 Å", "spin_on_each_atom": {"HSE06": 0.093, "DD-PBE0": 0.094, "r²SCAN": 0.094, "PBEsol": 0.093}, "spin_in_its_sphere_in_HSE06": {"s": 0.009, "p": 0.061}, "isotropic_a_MHz": {"HSE06": -77.4, "DD-PBE0": -76.0, "r²SCAN": -79.0, "PBEsol": -67.7}, "core's_part_of_a_in_HSE06_MHz": 9.19, "axial_b_MHz": {"HSE06": -12.2, "DD-PBE0": -12.3, "r²SCAN": -12.6, "PBEsol": -11.9}, "principal_values_in_HSE06_MHz": [-102, -65.3, -65.0], "axis_of_b_in_HSE06": "0.99 0.09 -0.12", "quadrupole_coupling_eQVzz/h_MHz": {"HSE06": -2.55, "DD-PBE0": -2.55, "r²SCAN": -2.5, "PBEsol": -2.55}, "η_in_HSE06": 0.74}, {"nucleus": "¹⁷O", "count": 1, "place_Å": "-0.98 -1.85 1.45", "from_the_nearest_atom_with_the_most_spin_Å": 2.06, "neighbours": "1 Ga at 2.06 Å, 2 Zr at 2.14 to 2.28 Å and 1 Hf at 2.21 Å", "spin_on_each_atom": {"HSE06": 0.046, "DD-PBE0": 0.046, "r²SCAN": 0.046, "PBEsol": 0.049}, "spin_in_its_sphere_in_HSE06": {"s": 0.005, "p": 0.03}, "isotropic_a_MHz": {"HSE06": -44.9, "DD-PBE0": -44.5, "r²SCAN": -46.1, "PBEsol": -42.2}, "core's_part_of_a_in_HSE06_MHz": 4.54, "axial_b_MHz": {"HSE06": -6.22, "DD-PBE0": -6.36, "r²SCAN": -6.44, "PBEsol": -6.31}, "principal_values_in_HSE06_MHz": [-57.3, -38.7, -38.6], "axis_of_b_in_HSE06": "0.52 0.61 -0.60", "quadrupole_coupling_eQVzz/h_MHz": {"HSE06": -1.72, "DD-PBE0": -1.74, "r²SCAN": -1.69, "PBEsol": -1.84}, "η_in_HSE06": 0.72}, {"nucleus": "¹⁷O", "count": 1, "place_Å": "0.91 0.15 2.17", "from_the_nearest_atom_with_the_most_spin_Å": 1.99, "neighbours": "1 Ga at 1.99 Å and 2 Zr at 2.01 to 2.13 Å", "spin_on_each_atom": {"HSE06": 0.043, "DD-PBE0": 0.044, "r²SCAN": 0.044, "PBEsol": 0.045}, "spin_in_its_sphere_in_HSE06": {"s": 0.003, "p": 0.029}, "isotropic_a_MHz": {"HSE06": -29.3, "DD-PBE0": -28.8, "r²SCAN": -30.0, "PBEsol": -25.7}, "core's_part_of_a_in_HSE06_MHz": 4.61, "axial_b_MHz": {"HSE06": -6.15, "DD-PBE0": -6.23, "r²SCAN": -6.34, "PBEsol": -6.14}, "principal_values_in_HSE06_MHz": [-41.6, -23.2, -23.1], "axis_of_b_in_HSE06": "0.31 0.11 0.94", "quadrupole_coupling_eQVzz/h_MHz": {"HSE06": -2.46, "DD-PBE0": -2.48, "r²SCAN": -2.46, "PBEsol": -2.49}, "η_in_HSE06": 0.81}, {"nucleus": "¹⁷O", "count": 1, "place_Å": "-1.35 -2.01 -1.15", "from_the_nearest_atom_with_the_most_spin_Å": 2.75, "neighbours": "1 Hf at 2.03 Å and 2 Zr at 2.04 to 2.13 Å", "spin_on_each_atom": {"HSE06": 0.042, "DD-PBE0": 0.042, "r²SCAN": 0.042, "PBEsol": 0.041}, "spin_in_its_sphere_in_HSE06": {"s": 0.003, "p": 0.015}, "isotropic_a_MHz": {"HSE06": -23.3, "DD-PBE0": -22.8, "r²SCAN": -25.3, "PBEsol": -20.0}, "core's_part_of_a_in_HSE06_MHz": 2.28, "axial_b_MHz": {"HSE06": -3.39, "DD-PBE0": -3.4, "r²SCAN": -3.69, "PBEsol": -3.17}, "principal_values_in_HSE06_MHz": [-30.1, -20.0, -19.9], "axis_of_b_in_HSE06": "0.65 0.73 0.22", "quadrupole_coupling_eQVzz/h_MHz": {"HSE06": -1.02, "DD-PBE0": -1.04, "r²SCAN": -1.13, "PBEsol": -1.13}, "η_in_HSE06": 0.65}, {"nucleus": "⁹¹Zr", "count": 1, "place_Å": "0.10 1.88 -2.42", "from_the_nearest_atom_with_the_most_spin_Å": 3.98, "neighbours": "6 O at 2.01 to 2.19 Å", "spin_on_each_atom": {"HSE06": 0.069, "DD-PBE0": 0.07, "r²SCAN": 0.067, "PBEsol": 0.072}, "spin_in_its_sphere_in_HSE06": {"s": 0.005, "p": 0.002, "d": 0.021}, "isotropic_a_MHz": {"HSE06": -17.0, "DD-PBE0": -17.1, "r²SCAN": -15.5, "PBEsol": -21.5}, "axial_b_MHz": {"HSE06": -3.14, "DD-PBE0": -3.18, "r²SCAN": -2.94, "PBEsol": -3.36}, "principal_values_in_HSE06_MHz": [-23.3, -14.3, -13.5], "axis_of_b_in_HSE06": "-0.08 -0.70 0.71", "quadrupole_coupling_eQVzz/h_MHz": {"HSE06": -73.7, "DD-PBE0": -73.5, "r²SCAN": -73.4, "PBEsol": -71.5}, "η_in_HSE06": 0.19}, {"nucleus": "¹⁷O", "count": 1, "place_Å": "1.44 -2.26 -1.01", "from_the_nearest_atom_with_the_most_spin_Å": 2.27, "neighbours": "2 Zr at 2.09 to 2.21 Å, 1 Hf at 2.19 Å and 1 Ga at 2.27 Å", "spin_on_each_atom": {"HSE06": 0.017, "DD-PBE0": 0.017, "r²SCAN": 0.017, "PBEsol": 0.019}, "spin_in_its_sphere_in_HSE06": {"s": 0.001, "p": 0.01}, "isotropic_a_MHz": {"HSE06": -12.3, "DD-PBE0": -12.2, "r²SCAN": -12.8, "PBEsol": -11.4}, "core's_part_of_a_in_HSE06_MHz": 1.45, "axial_b_MHz": {"HSE06": -2.17, "DD-PBE0": -2.24, "r²SCAN": -2.27, "PBEsol": -2.34}, "principal_values_in_HSE06_MHz": [-16.7, -10.2, -10.1], "axis_of_b_in_HSE06": "-0.57 0.62 0.55", "quadrupole_coupling_eQVzz/h_MHz": {"HSE06": -1.66, "DD-PBE0": -1.66, "r²SCAN": -1.71, "PBEsol": -1.67}, "η_in_HSE06": 0.04}, {"nucleus": "¹⁷⁷Hf", "count": 1, "place_Å": "-2.40 1.87 0.34", "from_the_nearest_atom_with_the_most_spin_Å": 3.97, "neighbours": "6 O at 2.00 to 2.23 Å", "spin_on_each_atom": {"HSE06": 0.052, "DD-PBE0": 0.052, "r²SCAN": 0.049, "PBEsol": 0.053}, "spin_in_its_sphere_in_HSE06": {"p": 0.001, "d": 0.016}, "isotropic_a_MHz": {"HSE06": 10.0, "DD-PBE0": 10.4, "r²SCAN": 8.58, "PBEsol": 13.9}, "axial_b_MHz": {"HSE06": 2.21, "DD-PBE0": 2.25, "r²SCAN": 2.06, "PBEsol": 2.47}, "principal_values_in_HSE06_MHz": [14.4, 8.11, 7.52], "axis_of_b_in_HSE06": "0.79 -0.53 -0.30"}], "agreement_between_methods": {"about": "Each is against HSE06. The overlap is 1 − Σ|s − s′|/Σ(|s| + |s′|) over all atoms, and is 1 where their spins are the same. The counts and the mean are over the shells above that have a principal value of 5 MHz or more in HSE06, and the mean is of the changes' sizes, in the principal value whose axis lies nearest to that of HSE06's largest. DD-PBE0 has nearly HSE06's share of exact exchange in this host, so their agreement is little test.", "DD-PBE0": {"overlap_of_the_atoms'_spins": 0.99, "shells_with_the_same_sign_of_a": "8 of 8", "same_strongest_shell": true, "mean_change_in_the_largest_principal_value_percent": 1}, "r²SCAN": {"overlap_of_the_atoms'_spins": 0.99, "shells_with_the_same_sign_of_a": "8 of 8", "same_strongest_shell": true, "mean_change_in_the_largest_principal_value_percent": 5}, "PBEsol": {"overlap_of_the_atoms'_spins": 0.94, "shells_with_the_same_sign_of_a": "8 of 8", "same_strongest_shell": true, "mean_change_in_the_largest_principal_value_percent": 12}}, "host_crystal": {"space_group": "Pc", "primitive_cell_Å": ["0.0000 5.0511 0.0000", "-0.0077 0.0000 5.0781", "5.2654 0.0000 -0.0080"], "supercell_matrix": [[-2, 1, -1], [1, -2, -1], [-1, -2, 1]], "nearest_image_Å": 12.5}, "run_times": ["a rough start in PBEsol or PBEsol+U, an HSE06 relaxation, and the couplings in HSE06 and then in the three other methods, in VASP (143 atoms): 9,265 s on 16 vCPUs (AMD EPYC)."]}